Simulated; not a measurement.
{"formula": "Ca3RuGa3", "space_group": "C2/m", "property": "relaxed structure and formation energy", "method": {"name": "r²SCAN", "program": "dft", "known_error": "On alloys and other crystals with few anions or none in our tests, it missed measured formation enthalpies by 0.05 eV per atom and volumes by 1.5% on average. Its competing phases and elements may have used any of our builds. Put on one zero, their energies agreed within 0.13 meV per atom in nine of ten, but about one magnetic run in fifty ended in another state."}, "notes": ["A learned potential took the relaxation's first steps, and DFT finished it. No distortion of lower symmetry was looked for, except any that an order of spins or orbitals brings, so the crystal may be unstable against one.", "The hull is built from a list of measured and predicted phases of these elements, in the same method. Most of those were relaxed by a learned potential and then loosely by DFT, which in a few left the potential's cell as it was.", "In our tests the cohesive energies of 22 transition metals missed by 0.4 eV per atom on average, and a compound carries its elements' errors in proportion.", "The states at the Fermi level are averaged over about 0.1 eV.", "A label such as Ca1 counts that element's sites, in the structure's order.", "The formation energy is relative to fcc Ca, hcp Ru and α-Ga.", "Our list of phases has no other structure of this formula, so none was compared."], "values": {"formation_energy_eV_per_atom": -0.46, "energy_above_hull_meV_per_atom": 21, "cohesive_energy_eV_per_atom": 3.47, "band_gap_eV": 0.0, "states_at_fermi_level_per_eV_per_atom": 0.57, "unenhanced_sommerfeld_coefficient_mJ_per_K2_per_mol_of_atoms": 1.34, "density_g_per_cm3": 4.34, "volume_Å3_per_atom": 23.51, "magnetic_order": "none", "dimensions_of_bonding": 3, "is_polar": false, "nearest_neighbours_Å": {"Ru–Ga": 2.45, "Ga–Ga": 2.56, "Ca–Ga": 3.04, "Ca–Ru": 3.11}, "neighbours": {"Ca1": "4 Ru (2 at 3.11, 1 at 3.16 and 1 at 3.25 Å), 7 Ga (2 at 3.17, 3 at 3.22 and 2 at 3.31 Å) and 3 Ca (1 at 3.57 and 2 at 3.71 Å)", "Ca2": "7 Ga at 3.13 to 3.35 Å and 6 Ca at 3.67 to 3.88 Å", "Ca3": "6 Ga (3 at 3.04, 2 at 3.18 and 1 at 3.33 Å), 2 Ru at 3.50 Å and 6 Ca at 3.71 to 3.95 Å", "Ru": "4 Ga (1 at 2.45, 2 at 2.48 and 1 at 2.50 Å), 6 Ca at 3.11 to 3.50 Å and 2 Ru at 3.41 Å", "Ga1": "3 Ru (2 at 2.48 and 1 at 2.50 Å), 6 Ca at 3.04 to 3.31 Å and 1 Ga at 3.11 Å", "Ga2": "2 Ga at 2.56 and 2.60 Å (118° apart) and 7 Ca (2 at 3.13, 2 at 3.17 and 3 at 3.18 Å)", "Ga3": "1 Ru at 2.45 Å, 1 Ga at 2.60 Å (Ru–Ga–Ga 130°) and 7 Ca at 3.04 to 3.35 Å"}, "lowest_mixture_of_other_formulas": [{"formula": "Ca3Ru2Ga3", "space_group": "Pnma", "share_of_atoms": 0.471, "formation_energy_eV_per_atom": -0.438, "structure_is_from": "Alexandria"}, {"formula": "Ca8Ga7", "space_group": "P2_13", "share_of_atoms": 0.378, "formation_energy_eV_per_atom": -0.519, "structure_is_by_analogy": true}, {"formula": "Ca2RuGa3", "space_group": "P6_3/mmc", "share_of_atoms": 0.151, "formation_energy_eV_per_atom": -0.516, "structure_is_from": "OQMD"}], "energy_above_that_mixture_meV_per_atom": 21}, "structure": {"cell": {"a": 10.778, "b": 4.439, "c": 14.764, "beta": 111.27}, "sites": [["Ca", "4i", 0.026, 0, 0.3873], ["Ca", "4i", 0.1025, 0, 0.9241], ["Ca", "4i", 0.2565, 0, 0.2319], ["Ru", "4i", 0.2628, 0, 0.5904], ["Ga", "4i", 0.3455, 0, 0.4524], ["Ga", "4i", 0.3964, 0, 0.9221], ["Ga", "4i", 0.4289, 0, 0.7559]], "relaxed_in": "r²SCAN", "before_relaxation": {"source": "a calculated one from the Alexandria database", "space_group": "C2/m", "cell": {"a": 10.918, "b": 4.405, "c": 14.889, "beta": 110.84}, "sites": [["Ca", "4i", 0.0265, 0, 0.3872], ["Ca", "4i", 0.1041, 0, 0.9229], ["Ca", "4i", 0.2555, 0, 0.2337], ["Ru", "4i", 0.2644, 0, 0.5926], ["Ga", "4i", 0.3483, 0, 0.4538], ["Ga", "4i", 0.3944, 0, 0.9221], ["Ga", "4i", 0.4349, 0, 0.7564]]}}, "notes_on_the_results": {"notes": ["No lower state came from starting with parallel or opposed spins."]}, "run_times": {"relaxation_and_ground_state": ["The learned potential PET-MAD, first guess at the structure, which DFT may not use (14 atoms): 16 s on 4 vCPUs (AMD EPYC).", "r²SCAN single point, 3 runs (14 atoms): from 17 s (120 k-points, light settings) to 32 s (36 k-points, spin-polarised) on 4 vCPUs (AMD EPYC), summing to 69 s.", "r²SCAN single point, 8 runs: from 13 s (14 atoms, 120 k-points, spin-polarised, light settings) to 40 s (28 atoms, 60 k-points, spin-polarised, light settings) on 16 vCPUs, summing to 3.4 min.", "r²SCAN relaxation (14 atoms, 144 k-points, 5 steps): 18 s on 16 vCPUs (AMD EPYC).", "r²SCAN single point with band energies (14 atoms, 144 k-points, bands at 232 k-points): 29 s on 16 vCPUs (AMD EPYC).", "Together these used 72 vCPU-minutes."]}}